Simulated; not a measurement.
{"formula": "XeNO3F", "space_group": "P2_1/c", "property": "Bader charges", "method": {"name": "r²SCAN+rVV10, with Bader's analysis of the density", "program": "our DFT code", "known_error": "In our tests on over 100 crystals, our DFT code's and VASP's mean charges of an element differed by 0.01 e in the median, and by about 0.3 e at most, in perchlorates, where our DFT code's match a calculation with all the electrons."}, "notes": ["Sites are numbered by element in the order of the structure's list, and are given only where an element's atoms differ by 0.05 e or more.", "A Bader charge is not an oxidation state: in a salt it's usually smaller, and in an alloy it also counts how the atoms share the space.", "Our own script averages the atoms' charges, and gives any maximum of the density on a bond between two like atoms of a non-metal or metalloid to those atoms.", "The values leave out spin–orbit coupling.", "The remaining notes are on the crystal's structure and ground state.", "In a crystal of molecules, the gap in r²SCAN+rVV10 was typically 35 to 45% narrower than by G₀W₀ in our tests."], "structure": {"cell": {"a": 4.676, "b": 8.667, "c": 9.316, "beta": 91.08}, "sites": [["Xe", "4e", 0.1576, 0.042, 0.2773], ["N", "4e", 0.487, 0.1837, 0.0393], ["O", "4e", 0.2895, 0.1244, 0.9731], ["O", "4e", 0.3219, 0.7383, 0.0082], ["O", "4e", 0.4909, 0.6629, 0.3161], ["F", "4e", 0.1683, 0.0677, 0.6276]], "relaxed_in": "r²SCAN+rVV10", "starting_structure": "a measured one from the Crystallography Open Database"}, "values": {"mean_charges_e": {"Xe": 1.17, "N": 0.89, "O": -0.49, "F": -0.6}, "charges_of_unlike_sites_e": {"O1": -0.48, "O2": -0.44, "O3": -0.54}, "mean_basin_volumes_Å3": {"Xe": 30.9, "N": 5.3, "O": 14.4, "F": 15.0}}, "ground_state": {"method": "r²SCAN+rVV10", "program": "our DFT code", "energy_above_hull_meV_per_atom": 176, "magnetic_order": "none"}, "run_times": {"this_property": ["Our DFT code, r²SCAN+rVV10 single point with Bader charges (24 atoms, 96 k-points): 36 s on 16 vCPUs (Intel Xeon)."]}}